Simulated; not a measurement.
{"formula": "Mg4RhSn2", "space_group": "Cmmm", "property": "plasma frequency and Fermi velocity", "method": {"name": "r²SCAN", "program": "The DFT code and BoltzTraP2 26.3.1", "known_error": "In our tests on 28 metals, its plasma frequencies missed the measured ones by 13% in the median and were mostly too high, most of all in the magnets Fe and FeSn, at 1.7 and 2.6 times the measured."}, "notes": ["BoltzTraP2 interpolated the bands from 584 irreducible k-points. The sums over the Fermi surface are at 300 K, without spin–orbit coupling. The plasma frequency is Drude's, unscreened. All electrons are taken to have one mean free path λ, which isn't calculated. Correlations that make electrons heavier are left out."], "structure": {"cell": {"a": 8.069, "b": 8.411, "c": 4.336}, "sites": [["Mg", "4e", 0.25, 0.25, 0], ["Mg", "4h", 0.2781, 0, 0.5], ["Rh", "2a", 0, 0, 0], ["Sn", "4j", 0, 0.2184, 0.5]], "relaxed_in": "r²SCAN", "starting_structure": "a calculated one from the Alexandria database"}, "values": {"plasma_frequency_eV": 4.54, "rms_fermi_velocity_1e5_m_per_s": 7.68, "resistivity_times_mean_free_path_1e-16_ohm_m2": 19.5, "lowest_plasma_frequency_eV": 3.52, "highest_plasma_frequency_eV": 5.8, "resistivity_times_mean_free_path_along_best_axis_1e-16_ohm_m2": 12.7, "resistivity_times_mean_free_path_along_worst_axis_1e-16_ohm_m2": 28.5}, "ground_state": {"method": "r²SCAN", "program": "dft", "energy_above_hull_meV_per_atom": 112, "magnetic_order": "none"}, "notes_on_the_results": {"notes": ["The plasma frequency is 5.80 eV along a, 3.95 along c and 3.52 along b, with a root mean square of 4.54. On their own k-mesh, these sums have 0.28 states per eV and atom at the Fermi level.", "The resistivity times λ is 12.7 × 10⁻¹⁶ Ω m² along a, 24.8 along c and 28.5 along b, with a harmonic mean of 19.5."]}, "run_times": {"this_property": ["r²SCAN single point with band energies (7 atoms, 300 k-points, bands at 97 k-points): 11 s on 4 vCPUs (AMD EPYC).", "r²SCAN single point with band energies, 4 runs (7 atoms, 300 k-points): from 9 s (bands at 320 k-points) to 12 s (bands at 240 k-points) on 16 vCPUs, summing to 42 s.", "BoltzTraP2, band interpolation and Boltzmann transport, 3 runs (7 atoms, 5 bands): from 9 s (97 irreducible k-points) to 12 s (584 irreducible k-points) on 4 vCPUs (Intel Xeon), summing to 30 s.", "Together these used 14 vCPU-minutes."]}}